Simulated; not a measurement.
{"step": "CH3CCH* → CH2CCH* + H*", "face": "Cu(111)", "about": "Part of a network of reactions for the thermal atomic layer deposition of Cu on itself. The slab was cut from the crystal at rev-vdW-DF2's lattice (a = 3.608 Å), and is 6.2 Å thick, with its lowest 50% of atoms held. In rev-vdW-DF2's tests of this slab with Cl, CO and an adatom, a finer k-mesh than the energies' moved an energy of adsorption by up to 0.02 eV (1.4%), a wider cell (where the site was the same) by 0.03 eV (2.2%), and more held layers by 0.04 eV (3.0%), where the percentages are of those energies' mean size.", "method": "Plane-wave PAW DFT in our DFT code. rev-vdW-DF2 made the structures and vibrations, from starts that learned potentials proposed, and r²SCAN+rVV10, optB88-vdW and RPBE are single points on those structures. optB88-vdW is close kin to rev-vdW-DF2, so their agreement shows little, and RPBE has no dispersion, so it binds large fragments too weakly. A star marks what is adsorbed. Each fragment is alone in its cell on a clean face, where a film that grows is crowded and rough. Energies are electronic, with no zero-point energy unless they say so. The slab is Cu64, with its lowest 32 atoms held, in a cell of 0.90 nm² by 22.5 Å, with a dipole correction. Its k-mesh is 2×2 shifted for structures and 4×4 shifted for energies, which are extrapolated from a Gaussian smearing of 0.2 eV. Each energy had a search for lower electronic states. rev-vdW-DF2's also tested for a magnet, and the other methods have spin only where it found one. Wavenumbers are with the slab held still, so by the reduced mass the stretch of a bond to one of its atoms is too low, by up to about half where that atom is much the lighter. Reactants and products are each at their lowest found, and apart, from runs that aren't among those timed here. Free molecules and solids were relaxed in rev-vdW-DF2 too, in cells and meshes of their own, and each method has one cutoff for them and the slab. Atoms count as bonded within 1.22 times the sum of their covalent radii plus 0.1 Å, and hollows of different stacking aren't told apart.", "search": "The learned potential PET-MAD began 18 scans and 40 guesses with the bonds half made, and refined the lowest, which it also tried at 24 other places. Another learned potential climbed from 32 copies of the lowest tops. DFT tried 1 of the lowest paths, and a lower one may exist. Moves between sites and conformers are taken to be faster than the step. One calculator jumped between all these structures, which is the likely cause of any warning on its trajectory's energy.", "known_errors": ["Against 15 barriers of small molecules on Ru, Rh, Ir and NiAl, derived from measurements (three are those of functionals that match molecular beams, one of them RPBE), the mean absolute error was 0.41 eV (46% of the mean size) in rev-vdW-DF2, 0.50 (55%) in r²SCAN+rVV10, 0.35 (39%) in optB88-vdW and 0.16 (18%) in RPBE. On average rev-vdW-DF2 put the 7 from the gas 0.56 eV (77%) too low, the 5 splittings on the surface 0.29 eV (31%) too low and the 3 recombinations 0.28 eV (22%) too high. In rev-vdW-DF2, 29 differences between them of over 0.2 eV (0.87 on average) were 58% off, and 86% had the right sign. So rev-vdW-DF2 missed our pass mark (0.2 eV and 25%, with differences under 50% off and 85% right in sign). RPBE met it. Trends between faces are barely tested. No measured case had a halogen, a precursor or a large ligand, or was on Mo or a silicide.", "A random 162 steps were searched again on PET-MAD alone, about three times as hard and from another seed. In rev-vdW-DF2 its top was over 0.1 eV lower (about 14% of a typical barrier) in 24, and that much higher in 11. Only 10 of the lower ones were converged saddles that lead to the products, and those were at most 0.5 eV lower.", "As a test of the program alone, VASP made r²SCAN+rVV10 single points on the same structures for 1099 steps of smaller fragments without spin. Its barriers differed from our DFT code's by a mean 0.004 eV (0.6% of their mean size), and by at most 0.03."], "outcome": "The top is a saddle that was converged on DFT's forces, with a negative curvature along its mode. DFT relaxations from its two sides gave the structures before and after it. Those could stop at 0.05 eV/Å, so either may be a shelf and no true minimum.", "top_above_the_reactants_eV": {"rev-vdW-DF2": 1.39, "r²SCAN+rVV10": 1.35, "optB88-vdW": 1.48, "RPBE": 1.57, "range": "0.22 eV, 15% of their mean size (0.13 eV without RPBE)"}, "top_above_the_free_molecule_eV": {"rev-vdW-DF2": 0.03, "r²SCAN+rVV10": -0.43, "optB88-vdW": 0.22, "RPBE": 1.1, "range": "1.53 eV, 344% of their mean size (0.65 eV without RPBE)", "signs": "differ"}, "reaction_energy_eV": {"rev-vdW-DF2": 0.76, "r²SCAN+rVV10": 0.66, "optB88-vdW": 0.8, "RPBE": 0.92, "range": "0.26 eV, 33% of their mean size (0.14 eV without RPBE)", "signs": "agree"}, "rates": {"about": "By transition-state theory, at kT/h over the highest in free energy of the top and the two sides, with no tunnelling, diffusion or count of equivalent paths. Where two fragments meet, a constant is per site, and is to be multiplied by both coverages. The adsorbate's atoms vibrate harmonically on a rigid slab, with imaginary modes and those under 50 cm⁻¹ raised to that, which understates the entropy of what is loosely bound.", "°C": [200, 300, 400], "forward": {"rev-vdW-DF2_zero_point_change_to_the_top_eV": -0.18, "rev-vdW-DF2_prefactor_over_the_top_at_300_°C_per_s": "2.2e+12", "log10_rate_constant_per_s": {"rev-vdW-DF2": [-0.6, 1.7, 3.4], "r²SCAN+rVV10": [-0.2, 2.1, 3.7], "optB88-vdW": [-1.5, 1.0, 2.7], "RPBE": [-2.5, 0.2, 2.1], "range": [2.3, 1.9, 1.6], "range_without_RPBE": [1.3, 1.1, 1.0]}}, "backward": {"rev-vdW-DF2_zero_point_change_to_the_top_eV": -0.02, "rev-vdW-DF2_prefactor_over_the_top_at_300_°C_per_s": "3.4e+12", "log10_rate_constant_per_s": {"rev-vdW-DF2": [6.0, 7.1, 8.0], "r²SCAN+rVV10": [5.3, 6.6, 7.5], "optB88-vdW": [5.4, 6.7, 7.6], "RPBE": [5.8, 7.0, 7.8], "range": [0.7, 0.5, 0.5], "range_without_RPBE": [0.7, 0.5, 0.5]}}, "from_the_gas": {"about": "Of an ideal gas that is trapped at every collision, and then either leaves or takes this step, on 15 sites a nm².", "collisions_per_site_and_s_at_10_Pa": [13000.0, 12000.0, 11000.0], "log10_chance_per_collision": {"rev-vdW-DF2": [-3.4, -3.5, -3.5], "r²SCAN+rVV10": [0.0, -0.1, -0.3], "optB88-vdW": [-5.4, -5.2, -5.0], "RPBE": [-14.8, -12.9, -11.5], "range": [14.8, 12.8, 11.2], "range_without_RPBE": [5.4, 5.1, 4.7]}}}, "in_rev-vdW-DF2": {"apart": {"CH3CCH*": "C to 3 Cu (×2)", "CH2CCH*": "C to 3 Cu (×2); C to 1 Cu", "H*": "H to 3 Cu"}, "along_the_path": {"before": {"eV_against_the_top_on_the_structures_mesh": -1.33, "parting_C4–H6_Å": 1.1, "bonded": "C to 3 Cu (×2)"}, "top": {"eV_against_the_top_on_the_structures_mesh": 0.0, "parting_C4–H6_Å": 1.69, "bonded": "C to 3 Cu (×2); C to 1 Cu; H to 1 Cu"}, "after": {"eV_against_the_top_on_the_structures_mesh": -0.45, "parting_C4–H6_Å": 2.57, "bonded": "C to 3 Cu (×2); C to 1 Cu; H to 3 Cu"}}, "at_the_top": {"bonds_to_the_slab_Å": {"C1–Cu(s)": [2.06, 2.12, 2.14], "C3–Cu(s)": [2.07, 2.09, 2.15], "C4–Cu(s)": [2.18], "H6–Cu(s)": [1.64]}, "own_bonds_Å": {"C1–H2": 1.1, "C1–C3": 1.36, "C3–C4": 1.43, "C4–H5": 1.09, "C4–H7": 1.09}, "bader_charge_e": -0.64, "bader_charges_e": {"C1": -0.3, "H2": 0.07, "C3": -0.38, "C4": -0.06, "H5": 0.07, "H6": -0.11, "H7": 0.07}, "work_function_eV": {"clean": 5.02, "with_it": 4.23}, "d_band_centre_of_the_bonded_atoms_when_clean_eV": -2.44, "largest_move_of_a_slab_atom_Å": 0.16, "wavenumbers_cm-1": "1086i 120 194 226 245 307 359 374 492 752 788 899 979 1003 1020 1379 1437 1510 2983 2997 3082", "structure_Å": "C1 0.00 0.00 1.52; H2 0.47 0.24 2.48; C3 -1.21 -0.63 1.49; C4 -2.23 -1.29 2.23; H5 -2.99 -0.67 2.72; H6 -3.36 -2.11 1.28; H7 -1.96 -2.20 2.77; Cu(s) -1.30 0.91 0.08; Cu(s) 0.12 -1.52 0.05; Cu(s) 1.26 0.78 0.09; Cu(s) -2.50 -1.42 0.08"}}, "notes": ["No barrier was sought between the gas and its adsorbed state."], "run_times": ["a search for a fragment's poses with the learned potential PET-MAD (71 atoms): 337 s on 16 vCPUs (AMD EPYC).", "a search for a step's saddles with the learned potential PET-MAD (71 atoms): 572 s on 16 vCPUs (Intel Xeon).", "rev-vdW-DF2 search for a saddle and its ends in our DFT code, with the learned potential PET-MAD choosing the steps (71 atoms): 317 s on 16 vCPUs (AMD EPYC).", "rev-vdW-DF2 relaxation of a slab in our DFT code (64 atoms): 33 s on 16 vCPUs (AMD EPYC).", "rev-vdW-DF2 single point on a slab in our DFT code, with a search for lower electronic states, 3 runs (64 to 71 atoms): 61 to 1,038 s each on 16 vCPUs (AMD EPYC, Intel Xeon).", "r²SCAN+rVV10 single point on a slab in our DFT code, with a search for lower electronic states, 2 runs (64 to 71 atoms): 156 to 582 s each on 16 vCPUs (AMD EPYC, Intel Xeon).", "optB88-vdW single point on a slab in our DFT code, with a search for lower electronic states, 2 runs (64 to 71 atoms): 51 to 80 s each on 16 vCPUs (AMD EPYC, Intel Xeon).", "RPBE single point on a slab in our DFT code, with a search for lower electronic states, 2 runs (64 to 71 atoms): 37 to 42 s each on 16 vCPUs (AMD EPYC).", "searches for saddles and their ends with a learned potential, and not DFT (71 atoms): 12 s on one shared H100.", "rev-vdW-DF2 force constants of an adsorbate by finite differences in our DFT code, 2 runs (71 atoms): 275 to 441 s each on 16 vCPUs (AMD EPYC)."]}